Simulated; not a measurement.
{"title": "On bare amorphous HfO₂, TaCl₅ converts the oxide: one Hf atom leaves with Cl ligands, and the rest of the reagent stays", "sort": "conversion", "process": "A model of a step in thermal atomic layer etching. Materials and reagents are varied systematically, so this pair needn't be a known or workable etch.", "surface": "bare amorphous HfO₂. The reacting atom is one of the top Hf atoms, chosen for its low coordination. It starts with 5 O as neighbours.", "notation": "Each energy is that of its equation's right side less the left, so it's negative where energy is released. What isn't in square brackets is a gas.", "series": [{"series": "On oxides, TaCl₅ converts the oxide: a metal atom leaves with Cl ligands, and the rest of the reagent stays", "what_changes": "the surface", "here": "bare amorphous HfO₂"}, {"series": "On bare amorphous HfO₂, a reagent converts the oxide: one Hf atom leaves with Cl ligands, and the rest of the reagent stays", "what_changes": "the reagent", "here": "TaCl₅"}], "method": {"slab": "The slab was cut from a glass that the learned potential PET-MAD-S 1.6 quenched from the melt, and that r²SCAN+rVV10 relaxed to zero stress. Its lower part is held, and carries three split water molecules. That potential placed the water, and annealed the slab, and r²SCAN+rVV10 then chose among several forms. For this record DFT relaxed all but the 49 held atoms of the slab's 93 (Hf₂₈H₆O₅₉), in a periodic cell of 11.05 by 10.82 Å at 92° (1.19 nm²) that is 30 Å high.", "dft": "Plane-wave PAW DFT in our DFT code, with a cutoff of 570 eV (around which the plane waves fade out), the Γ point alone, Gaussian smearing of 0.02 eV and a dipole correction. Each gas is one molecule in a box, at the same cutoff. Structures were converged on r²SCAN+rVV10's own forces, to 0.03 eV/Å unless a doubt says otherwise, by our optimiser, in which a learned potential only chooses the next point. Each energy is then a single point with a search for lower electronic states, magnetic ones included. The values in HSE06-D3(BJ), rev-vdW-DF2, RPBE and ωB97M-V are such single points on r²SCAN+rVV10's structures, and not those methods' own minima or saddles. RPBE has no dispersion term, so can put a state that dispersion binds, as it does a large adsorbed molecule, far too high.", "search": "Each changed surface was searched with the potential PET-MAD-S 1.6, learned from r²SCAN without spin, with D3(BJ) added, in 432 relaxations from random starts, short hot dynamics, ligands placed anew and hops of anions. Only forms in which every ligand is whole and bonded to some metal atom or the new centre, and no other metal atom has moved by over 1.6 Å, were counted. Those counts include a deeper search, from new starts and with more moves of anions, for the surface with 1 Ta in place of its Hf atom, and 1 Cl adsorbed. Molecules' shapes and spins were searched with the learned potential OrbMol-v2. DFT relaxed the lowest one or few of each, and its own lowest is given. A lower form may exist."}, "known_errors": ["This sort of step hasn't been checked against measurements on surfaces.", "A search with twice the effort and another seed led DFT to a form of one of the changed surfaces over 0.1 eV lower in 11 of 46 repeated cases (by up to 1.33 eV). Those repeats were made without any deeper search. On halides, slabs with 1.5 to 2.1 times the atoms changed 12 cases' energies by 0.076 eV on average (2.1% of their mean size), and by at most 0.22. VASP, on the same structures and where it found the same total moments, changed 26 cases' energies by 0.035 eV on average (1.3% of their mean size), and by at most 0.18. A finer k-mesh changed 24 cases' energies by 0.007 eV on average (0.2% of their mean size), and by at most 0.08.", "With two or more ligands on the atom, one search alone can miss a far lower form. ", "Molecules and crystals passed our check of the changes between like cases, against measured or tabulated enthalpies, which include the vibrations that these energies lack. r²SCAN+rVV10's mean errors, with their shares of the enthalpies' mean size, were 0.17 eV (5%) for 19 sublimations of halides, 0.10 eV (9%) for 13 gaseous dimers and adducts, 0.31 eV (33%) for 9 gas reactions that each exchange two to four F for Cl (half of it from InF₃ alone) and 0.33 eV (35%) for 4 reactions that form gaseous acetylacetonates. In the first two groups its values mostly lie above the enthalpies. On r²SCAN+rVV10's structures the four shares were 4, 8, 50 and 52% in HSE06-D3(BJ); 11, 10, 39 and 46% in rev-vdW-DF2; 43, 42, 41 and 53% in RPBE; 4, 5, 35 and 24% in ωB97M-V.", "Energies are electronic ones, extrapolated to no smearing, with no zero-point, thermal or entropy terms and no spin–orbit coupling. They hold for this slab and coverage, and the slab's size wasn't varied for this case.", "These are differences between minima. No barrier was calculated, nor any decomposition of the ligands, and each gas is the one written molecule, though some would condense or form larger ones.", "A conversion counts from the free reagent and the bare surface, so it includes the binding of all that stays. The merely adsorbed reagent may lie far lower, so a negative value doesn't show that the oxide is etched."], "doubts": ["This is one patch of 1.2 nm² of one glass, whose sites differ from each other and from other patches'."], "values": [{"quantity": "energy of the conversion", "definition": "[the starting surface] + TaCl₅ → [the surface with 1 Ta in place of its Hf atom, and 1 Cl adsorbed] + HfCl₄", "eV": {"r²SCAN+rVV10": -1.19, "HSE06-D3(BJ)": -1.29, "rev-vdW-DF2": -1.06, "RPBE": -0.96, "ωB97M-V": -1.29}, "agreement": "The 4 methods with dispersion agree on the sign, and span 0.23 eV, or 19% of r²SCAN+rVV10's value. RPBE, without dispersion, has the same sign as r²SCAN+rVV10."}], "states": {"about": "All of these are r²SCAN+rVV10's, unless a key names another method. An atom's number is its place in the cell, and a bonded neighbour is any atom within about 1.3 times the sum of the covalent radii. A slab's gap and edges are those of the whole thin slab at its k-points, surface states and underside included, so they aren't the material's own. Where a molecule has no bound empty level, its LUMO is a state of its box. The dipole is the whole cell's, and is positive where its positive end is on top. Numbers differ from state to state. Positions are those of the reacting atom, its ligands and their bonded neighbours, or of the atoms around a vacancy, with the vacuum along +z.", "each": [{"state": "the starting surface", "formula": "Hf₂₈H₆O₅₉", "bonded_neighbours_Å": {"Hf84": "O68 2.01, O83 2.01, O54 2.02, O81 2.06, O78 2.22"}, "bonds_that_tie_it_to_the_surface_Å": {"Hf84": [2.01, 2.01, 2.02, 2.06, 2.22]}, "bader_charges_e": {"Hf84": 2.67}, "gap_eV": {"r²SCAN+rVV10": 4.29, "HSE06-D3(BJ)": 5.35}, "band_edges_from_the_vacuum_eV": {"r²SCAN+rVV10": {"highest_filled": -7.09, "lowest_empty": -2.8}, "HSE06-D3(BJ)": {"highest_filled": -7.79, "lowest_empty": -2.43}}, "dipole_e_Å": -0.37, "positions_Å": "O54 0.50 6.81 13.90; O68 3.05 8.14 14.26; O78 0.85 4.96 15.83; O81 3.36 5.31 15.56; O83 0.99 8.44 15.93; Hf84 1.97 6.80 15.29"}, {"state": "TaCl₅", "formula": "TaCl₅", "bonded_neighbours_Å": {"Ta1": "Cl5 2.27, Cl4 2.27, Cl6 2.27, Cl2 2.32, Cl3 2.32"}, "bader_charges_e": {"Ta1": 2.56, "Cl6": -0.5}}, {"state": "the surface with 1 Ta in place of its Hf atom, and 1 Cl adsorbed", "formula": "Hf₂₇TaH₆O₅₉Cl", "other_starts_relaxed_by_dft_lie_higher_by_eV": [0.06, 0.09, 0.09], "bonded_neighbours_Å": {"Ta93": "O81 1.93, O68 1.94, O83 2.08, O54 2.10, O78 2.14, Cl94 2.32"}, "bonds_that_tie_it_to_the_surface_Å": {"Ta93": [1.93, 1.94, 2.08, 2.1, 2.14]}, "ligands'_bonds_to_metal_atoms_Å": ["Cl: Cl94–Ta93 2.32"], "bader_charges_e": {"Ta93": 2.94, "Cl94": -0.56}, "gap_eV": {"r²SCAN+rVV10": 4.04, "HSE06-D3(BJ)": 5.14}, "band_edges_from_the_vacuum_eV": {"r²SCAN+rVV10": {"highest_filled": -7.43, "lowest_empty": -3.38}, "HSE06-D3(BJ)": {"highest_filled": -8.14, "lowest_empty": -3.0}}, "dipole_e_Å": -0.59, "positions_Å": "O54 0.56 6.81 13.96; O68 3.05 8.06 14.30; O78 1.00 5.00 15.80; O81 3.44 5.45 15.15; O83 1.03 8.53 15.82; Ta93 2.09 6.79 15.40; Cl94 2.79 7.03 17.60"}, {"state": "HfCl₄", "formula": "HfCl₄", "bonded_neighbours_Å": {"Hf1": "Cl5 2.30, Cl4 2.30, Cl2 2.30, Cl3 2.30"}, "bader_charges_e": {"Hf1": 2.39, "Cl2": -0.6, "Cl3": -0.6, "Cl4": -0.6, "Cl5": -0.6}, "homo_lumo_gap_eV": {"r²SCAN+rVV10": 5.88, "HSE06-D3(BJ)": 6.82}, "positions_Å": "Hf1 7.74 7.34 7.63; Cl2 6.15 6.39 6.27; Cl3 7.35 9.60 7.80; Cl4 7.63 6.39 9.72; Cl5 9.83 6.98 6.74"}]}, "run_times": ["r²SCAN+rVV10 relaxation in our DFT code, with the learned potential PET-MAD choosing the steps, 5 runs (93 to 94 atoms): 36 to 279 s each on 16 vCPUs (AMD EPYC, Intel Xeon).", "r²SCAN+rVV10 single point in our DFT code, with a search for lower electronic states, 5 runs (93 to 94 atoms): 109 to 236 s each on 16 vCPUs (AMD EPYC, Intel Xeon, Intel Xeon 6975P-C).", "search for low forms with the learned potential PET-MAD and D3(BJ), 4 runs (94 to 96 atoms): 1,455 to 2,563 s each on 16 vCPUs (AMD EPYC, Intel Xeon).", "search for low forms with the learned potential PET-MAD and D3(BJ) (93 atoms): 1,671 s on 32 vCPUs (AMD EPYC).", "rev-vdW-DF2 single point in our DFT code, with a search for lower electronic states, 2 runs (93 to 94 atoms): 45 to 100 s each on 16 vCPUs (AMD EPYC, Intel Xeon).", "RPBE single point in our DFT code, with a search for lower electronic states, 2 runs (93 to 94 atoms): 38 to 68 s each on 16 vCPUs (AMD EPYC, Intel Xeon).", "HSE06-D3(BJ) single point in our DFT code, with a search for lower electronic states (93 atoms): 17 s on one H200.", "ωB97M-V single point in our DFT code, with a search for lower electronic states (93 atoms): 49 s on one H200.", "search for a molecule's low forms with the learned potential OrbMol-v2, 2 runs (5 to 6 atoms): 9 to 12 s each on 8 vCPUs (Intel Xeon).", "r²SCAN+rVV10 relaxation of a molecule in our DFT code, with the learned potential OrbMol-v2 choosing the steps, 2 runs (5 to 6 atoms): 17 to 29 s each on 16 vCPUs (AMD EPYC).", "r²SCAN+rVV10 single point of a molecule in our DFT code, with a search for lower electronic states, 2 runs (5 to 6 atoms): 41 to 105 s each on 8 vCPUs (AMD EPYC).", "rev-vdW-DF2 single point of a molecule in our DFT code, with a search for lower electronic states, 2 runs (5 to 6 atoms): 23 to 66 s each on 8 vCPUs (AMD EPYC).", "RPBE single point of a molecule in our DFT code, with a search for lower electronic states, 2 runs (5 to 6 atoms): 12 to 36 s each on 8 vCPUs (AMD EPYC).", "HSE06-D3(BJ) single point of a molecule in our DFT code, with a search for lower electronic states (6 atoms): 8 s on one H200.", "ωB97M-V single point of a molecule in our DFT code, with a search for lower electronic states, 2 runs (5 to 6 atoms): 14 to 16 s each on one H200.", "HSE06-D3(BJ) single point in our DFT code, with a search for lower electronic states (94 atoms): 1,434 s on 16 vCPUs (Intel Xeon).", "ωB97M-V single point in our DFT code, with a search for lower electronic states (94 atoms): 2,045 s on 16 vCPUs (AMD EPYC).", "HSE06-D3(BJ) single point of a molecule in our DFT code, with a search for lower electronic states (5 atoms): 12 s on one H100."]}